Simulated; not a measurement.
{"property": "binding of a point defect to a dislocation", "host": "SiC", "host_structure": "zinc-blende", "dislocation": "30° Shockley partial", "burgers_vector": "1/6⟨112⟩, 1.78 Å long", "line": "⟨110⟩", "glide_plane": "{111}", "core": "Si core", "form": "glide set, with its core atoms paired along the line", "defect": "B in place of Si", "series": ["Substitutes for Si, and its vacancy, at the 30° Shockley partial (Si core) in 3C-SiC, by defect", "B in place of Si at the dislocations of 3C-SiC, by dislocation"], "definition": "The defect's energy in the perfect crystal less that at its best place found at the core, each over the same cell without it, so that a positive value means attraction. The defect is defined by the atoms added and removed, and may take any shape. The main value has the Fermi level at the middle of each method's own gap, and on each side the charge that HSE06 makes stable there, among those found. The cores' own bands keep their filling.", "cell": "A periodic cell of 576 atoms, 12.3 Å long along the line, has two straight dislocations of opposite sign, joined by a ribbon of intrinsic stacking fault. Each lies 15 Å from the nearest other, and the cell was strained to cancel its mean stress, except along the line. The two cores are chemically unlike. One dislocation takes the defect.", "method": "Plane-wave PAW DFT in our DFT code, at 0 K, with no vibrations or spin–orbit coupling. Every run has a cutoff of 330 eV (the middle of its fade, and below the program's default for many elements) and Gaussian smearing of 0.01 eV. r²SCAN relaxed the structures, at its own lattice. The values in HSE06 and a dielectric-dependent r²SCAN hybrid (15.3% exact exchange, which is 1/ε∞ in r²SCAN) are single points on those. Each supercell's energy follows our DFT code's search for lower electronic states, magnetic ones included. The reference is a perfect supercell of 576 atoms with the same length along the line. Forces are under 0.02 eV/Å, at the k-point (¼, ¼, ¼). Charged cells have Kumagai and Oba's correction, with r²SCAN's static permittivity (a mean of 9.8), and the two cells are aligned by the potential at the atoms farthest from the cores. A charge counts only where our own test finds its carriers bound to the defect, and not spread through the cell or along a core. A carrier that only a hybrid's own relaxation would trap is missed.", "search": "At the core the learned potential PET-MAD made 62 relaxations, from unlike sites and from random leaps. At each charge of the main search another learned potential relaxed 39 starts. DFT relaxed 17 structures: the lowest of those and some sites picked for their strain or bonding, and at other charges its own lowest and some with a bond opened. The perfect crystal was searched likewise, with 9 in DFT.", "known_errors": "This kind of calculation missed its small check against measurements. In Si, r²SCAN binds neutral O 44% and neutral B 90% more strongly than measured, and neutral Au 53% more weakly, though measurements average over sites. A weaker check of sites, mostly against images of nitride alloys, passed with 9 of 10: in eight cases in GaN, AlN and diamond (four from one experiment) r²SCAN puts the solute on the observed side of the core, as its size alone would, and in GaN it picks the dislocation that gathers more Al, but not the one that gathers more Mg. Binding energies in other hosts, and the charge levels, are unchecked. In 15 repeats, a cell with 1.8 times the atoms changed r²SCAN's binding by 0.025 eV (3%) on average, and by up to 0.08 eV (20%) for a charged dopant in GaAs. In 5, a longer line changed it by 0.016 eV (1%) on average. In 29 random cases, two searches from different seeds, one twice as wide and neither with exchanges of atoms, gave main values within 0.05 eV in 25. For a vacancy and an interstitial in SiC they differed by 0.6 and 0.7 eV (19 and 66%). In 6 cases the energy at some charge differed by over 0.1 eV, so the other charges and the levels are less sure. On 67 bindings in 14 semiconductors, r²SCAN in VASP differed by 0.024 eV (2%) on average, and at most by 0.18 eV (43%), for Cu in InP. That leaves out five in which VASP ended in another spin state, and those in which it gave no value. In 58 tests of r²SCAN, PBEsol and RPBE on small cells, these settings gave forces within 0.5% of those at 600 eV with the default cores.", "charge": {"at_the_core": 1, "in_the_perfect_crystal": -1}, "binding_energy_eV": {"r²SCAN": 2.05, "HSE06": 2.28, "dielectric-dependent r²SCAN hybrid": 2.24}, "agreement": "All find attraction. They span 0.23 eV, or 11% of their mean size.", "by_charge": {"+3": {"r²SCAN at the core": "3 C at 1.60–1.63 Å, 0.0 μB, but not stable while the clean core is neutral, so the core itself may hold these carriers", "r²SCAN in the perfect crystal": "leaves holes in a band"}, "+2": {"r²SCAN at the core": "3 C at 1.61–1.63 Å, 1.0 μB, but not stable while the clean core is neutral, so the core itself may hold these carriers", "r²SCAN in the perfect crystal": "not calculated"}, "+1": {"r²SCAN at the core": "3 C at 1.61–1.63 Å, 0.0 μB", "r²SCAN in the perfect crystal": "4 C at 1.73–1.84 Å, 0.0 μB", "binding_eV": {"r²SCAN": 3.64, "HSE06": 4.3}}, "0": {"r²SCAN at the core": "3 C at 1.63–1.67 Å, 1.0 μB", "r²SCAN in the perfect crystal": "3 C at 1.66 Å, 1.0 μB", "binding_eV": {"r²SCAN": 2.2, "HSE06": 2.24}}, "−1": {"r²SCAN at the core": "3 C + 1 Si at 1.69–2.19 Å, 0.0 μB", "r²SCAN in the perfect crystal": "4 C at 1.77 Å, 0.0 μB", "binding_eV": {"r²SCAN": 0.74, "HSE06": 0.74}}}, "charge_levels": {"about": "Transitions between the charges that count, in eV above the perfect crystal's valence edge, so with no shallow, hydrogen-like ones. HSE06 has only the charges that r²SCAN makes stable in or near its gap, at the core or in the crystal. The core's are given only within the window in which the clean core stays neutral, as judged by the clean array's bands and by opening a bond to trap two carriers.", "r²SCAN": {"crystal's_gap": 1.72, "in_the_perfect_crystal": {"+1/0": 0.01, "0/−1": 0.13}, "window": [0.49, 1.72], "at_the_core": {"+1/0": 1.45, "0/−1": 1.58}, "binding_eV_with_the_Fermi_level_at_the_window's_ends": [2.8, 0.74]}, "HSE06": {"crystal's_gap": 2.23, "in_the_perfect_crystal": {"0/−1": 0.39}, "window": [0.77, 2.23], "at_the_core": {"+1/0": 1.88, "0/−1": 1.89}, "binding_eV_with_the_Fermi_level_at_the_window's_ends": [2.97, 0.74]}}, "by_place": {"about": "r²SCAN's binding at each unlike place that it relaxed, with the charge −1 there and in the perfect crystal.", "columns": ["x from the core's middle (Å)", "y", "the clean site's volume (% over the crystal's)", "nearest atoms", "binding (eV)"], "rows": [[0.0, 0.6, 11.9, "3 C + 1 Si at 1.69–2.19 Å", 0.74], [0.0, 0.6, 11.1, "3 C + 1 Si at 1.69–2.19 Å", 0.73], [-0.8, 3.0, -4.6, "4 C at 1.70–1.79 Å", 0.29], [-0.8, 3.0, -2.8, "4 C at 1.69–1.77 Å", 0.21], [-7.9, 7.9, 0.1, "4 C at 1.76–1.78 Å", 0.02, "between the dislocations"]]}, "structures_in_r²SCAN": {"about": "Of the main states. Atoms are given in Å from the guest, with z along the line, and at the core y normal to {111}. The crystal's nearest neighbours are 1.89 Å apart. A Löwdin charge depends on its basis, and suits only a comparison of the two places.", "clean_core": {"period_ang": 6.16, "in_6.16_ang_of_line": {"rings_of_3_4_5_or_7_atoms": {"5": 3}, "atoms_without_their_four_usual_neighbours": {"Si bonded to 3 C and 1 Si": 2}}, "shortest_and_longest_bonds_ang": {"Si–C": [1.84, 2.0], "Si–Si": [2.37, 2.37]}, "least_and_greatest_bond_angle_deg": [91, 124]}, "at_the_core": {"ang_from_the_core's_middle": 0.6, "side": "the extra half-plane's (compressed)", "clean_site's_Voronoi_volume_percent_over_the_crystal's": 11.1, "clean_site's_neighbours": {"C": 3, "Si": 1}, "electron's_potential_energy_at_the_clean_site_over_the_far_atoms'_eV": 0.42, "nearest_atoms": "3 C at 1.61–1.63 Å", "ang_off_its_site": 0.38, "host_atoms_that_moved_over_0.3_bonds": 0, "Lowdin_charge_e": 0.19, "moment_added_to_the_cell_muB": 0.0, "charge_correction_eV": 0.1, "atoms": ["B 0.00 0.00 0.00", "C 0.03 1.61 0.02", "C -1.40 -0.76 0.32", "C 1.39 -0.77 -0.36", "Si -2.44 -0.18 -1.21", "Si 2.43 -0.19 1.24", "Si -0.85 2.33 -1.48", "Si 1.77 2.32 -0.12", "Si -0.85 2.32 1.56", "Si -1.35 -2.67 0.56", "Si -2.47 -0.20 1.79", "Si 2.48 -0.19 -1.82", "Si 1.37 -2.70 -0.62", "Si 0.03 -0.04 -3.11", "C -1.54 -0.84 -2.74", "C 1.55 -0.83 2.77", "C -2.58 1.68 -1.37"]}, "in_the_perfect_crystal": {"nearest_atoms": "4 C at 1.77 Å", "ang_off_its_site": 0.0, "host_atoms_that_moved_over_0.3_bonds": 0, "Lowdin_charge_e": 0.1, "moment_added_to_the_cell_muB": 0.0, "charge_correction_eV": 0.1, "atoms": ["B 0.00 0.00 0.00", "C -1.67 -0.59 0.00", "C 0.00 1.77 0.00", "C 0.83 -0.59 1.44", "C 0.83 -0.59 -1.44", "Si -0.87 2.47 -1.51", "Si -0.87 2.47 1.51", "Si -2.62 0.00 1.51", "Si -2.62 0.00 -1.51", "Si 1.74 2.47 0.00", "Si -1.75 -2.47 0.00", "Si 0.88 -2.47 1.52", "Si 2.62 0.00 -1.52", "Si 2.62 0.00 1.52", "Si 0.88 -2.47 -1.52", "Si 0.01 0.00 3.03", "Si 0.01 0.00 -3.03"]}}, "run_times": ["r²SCAN relaxation of the host alone in the dipole's cell, with a search for lower electronic states, in our DFT code (576 atoms): 290 s on 16 vCPUs (AMD EPYC).", "a search of a defect's sites and shapes, with the learned potential PET-MAD, 2 runs (576 atoms): 280 to 357 s each on 16 vCPUs (AMD EPYC).", "r²SCAN relaxation of the defect in the dipole's cell, with a search for lower electronic states, in our DFT code, 17 runs (576 atoms): 18 to 48 s each on one H100.", "relaxations with a learned potential, and not DFT, 9 runs (576 atoms): 5 to 19 s each on one shared H100.", "r²SCAN relaxation of the host after the guest has left, in the dipole's cell, with a search for lower electronic states, in our DFT code, 2 runs (576 atoms): 21 to 24 s each on one H100.", "HSE06 single point of the defect in the dipole's cell, with a search for lower electronic states, in our DFT code, 5 runs (576 atoms): 29 to 35 s each on one H100.", "HSE06 single point of the host alone in the dipole's cell, with a search for lower electronic states, in our DFT code (576 atoms): 27 s on one H200.", "r²SCAN relaxation of carriers that the clean core traps, in the dipole's cell, with a search for lower electronic states, in our DFT code, 2 runs (576 atoms): 298 to 303 s each on 16 vCPUs (AMD EPYC).", "HSE06 single point of carriers that the clean core traps, in the dipole's cell, with a search for lower electronic states, in our DFT code (576 atoms): 28 s on one H200.", "dielectric-dependent r²SCAN hybrid single point of the defect in the dipole's cell, with a search for lower electronic states, in our DFT code (576 atoms): 39 s on one H100.", "dielectric-dependent r²SCAN hybrid single point of the host alone in the dipole's cell, with a search for lower electronic states, in our DFT code (576 atoms): 38 s on one H200.", "r²SCAN relaxation of the host alone in the perfect supercell, with a search for lower electronic states, in our DFT code (576 atoms): 245 s on 16 vCPUs (AMD EPYC).", "r²SCAN relaxation of the defect in the perfect supercell, with a search for lower electronic states, in our DFT code, 9 runs (576 atoms): 19 to 35 s each on one H100.", "HSE06 single point of the defect in the perfect supercell, with a search for lower electronic states, in our DFT code, 3 runs (576 atoms): 31 to 69 s each on one H100.", "HSE06 single point of the host alone in the perfect supercell, with a search for lower electronic states, in our DFT code (576 atoms): 29 s on one H200.", "dielectric-dependent r²SCAN hybrid single point of the defect in the perfect supercell, with a search for lower electronic states, in our DFT code (576 atoms): 39 s on one H100.", "dielectric-dependent r²SCAN hybrid single point of the host alone in the perfect supercell, with a search for lower electronic states, in our DFT code (576 atoms): 36 s on one H200."]}